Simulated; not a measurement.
{"formula": "Sc2CoAgSn2", "space_group": "P3m1", "property": "Mössbauer parameters", "of": {"nucleus": "119Sn"}, "method": {"name": "r²SCAN", "program": "dft", "known_error": "In our tests its isomer shifts missed 27 measured ones by 0.12 mm/s on average, and its splittings were typically a quarter off, and too large for tin(II)."}, "notes": ["The parameters are for atoms at rest. Velocities are for the γ ray of 23.87 keV. The splitting has the sign of eQVzz, for the excited level's tabulated quadrupole moment Q of −132 mb (Stone, IAEA, INDC(NDS)-0833, 2021). A site's number counts its element's sites in the structure's order.", "The hyperfine field rests on the calculated magnetic order, leaves out its orbital and dipolar parts, and isn't given as a value. At Sb in Pd₂MnSb it was 15% too large (Phys. Rev. C 13, OSTI 7362589).", "The isomer shift is against CaSnO₃ or SnO₂, from the density at the nucleus by a straight line that is fitted to the measured shifts of 27 sites. How well it ranks similar crystals hasn't been tested.", "Spin–orbit coupling is left out, which can move the gradients at and beside Sn. In our tests it moved some heavy elements' by next to nothing, and Bi's in Bi₂Se₃ by over half.", "The gradients are those of the magnetic state, whose order, uneven filling of the orbitals or slight distortion can give a site a gradient or an asymmetry that the structure's symmetry forbids.", "The remaining notes are on the crystal's structure and ground state.", "r²SCAN puts the magnetic metals Cr, Fe and Co too low in energy beside many of their compounds, so one that has been made can seem unstable, most of all where that element is among its competing phases.", "r²SCAN can give a metal moments that are too large, or that the real one lacks, and can choose the wrong order."], "caution": "The crystal's structure or ground state is in some doubt; see the notes after the results.", "values": {"sites": {"Sn1": {"isomer_shift_mm_per_s": 1.67, "quadrupole_splitting_mm_per_s": -0.24, "Vzz_1e21_V_per_m2": 2.88, "asymmetry": 0.1, "Vzz_axis": "towards a neighbouring Co", "contact_hyperfine_field_T": null}, "Sn2": {"isomer_shift_mm_per_s": 1.6, "quadrupole_splitting_mm_per_s": -0.85, "Vzz_1e21_V_per_m2": 10.2, "asymmetry": 0.08, "Vzz_axis": "along c (towards a neighbouring Ag)", "contact_hyperfine_field_T": null}}, "mean_isomer_shift_mm_per_s": 1.64}, "structure": {"cell": {"a": 4.489, "c": 6.897}, "sites": [["Sc", "1a", 0, 0, 0], ["Sc", "1a", 0, 0, 0.4762], ["Co", "1b", "1/3", "2/3", 0.1785], ["Ag", "1c", "2/3", "1/3", 0.6627], ["Sn", "1b", "1/3", "2/3", 0.7797], ["Sn", "1c", "2/3", "1/3", 0.2489]], "relaxed_in": "r²SCAN", "starting_structure": "a calculated one, made by putting other elements into a structure from the Materials Project or the Crystallography Open Database and relaxing it with the learned potential PET-OMat"}, "ground_state": {"method": "r²SCAN", "program": "dft", "energy_above_hull_meV_per_atom": 39, "magnetic_order": "antiferromagnetic"}, "notes_on_the_results": {"notes": ["At Sn1 the calculation gives a contact hyperfine field of size 5.8 T.", "At Sn2 the calculation gives a contact hyperfine field of size 1.1 T.", "By Löwdin's projections, Sn1's valence shell holds 1.47 s and 3.51 p electrons, of which the p orbital along the axis of Vzz holds 1.13 electrons, and the two across it 1.19 each on average; Sn2's valence shell holds 1.44 s and 3.49 p electrons, of which the p orbital along the axis of Vzz holds 1.10 electrons, and the two across it 1.19 each on average. These counts move charge from anions to cations, so they compare only between sites with like neighbours, and to about 0.03 electron. In our tests an imbalance of under 0.2 electron followed the gradient poorly. In a few test crystals an s electron was worth about +3.6 mm/s of shift, and a p electron −0.4.", "The remaining notes are on the crystal's structure and ground state.", "In its magnetic order, a distortion shifts atoms by up to 0.02 Å, which is averaged out in the structure that is given."]}, "run_times": {"this_property": ["r²SCAN single point with electric field gradients, 2 runs (12 atoms, spin-polarised): 95 s (384 k-points) and 2.3 min (768 k-points) on 16 vCPUs (AMD EPYC).", "r²SCAN single point (12 atoms, 576 k-points, spin-polarised): 2.0 min on 16 vCPUs (AMD EPYC).", "Together these used 94 vCPU-minutes."]}}